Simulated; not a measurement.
{"formula": "Na2Mn(SO4)2·4H2O", "space_group": "P2_1/c", "property": "infrared spectrum", "method": {"name": "r²SCAN+U (U = 1.7 eV on Mn), from the harmonic vibrations at Γ and the Born charges, with those charges from Berry phases, and with the electronic permittivity in HSE06", "program": "dft", "known_error": "In our tests of r²SCAN on 200 measured infrared and Raman lines of 41 crystals, half of the frequencies were within 1.6% and nine in ten within 7%, soft ones worst, but no intensity was compared with a measurement; none of those tests was on a magnet."}, "notes": ["In our tests HSE06's electronic permittivity was 5% below the measured one in MnO, and 7 to 25% below PBEsol+U's in four oxides.", "By symmetry, the optical modes are 36Ag + 36Bg, seen in Raman spectra alone; and 38Au + 37Bu, seen in infrared spectra alone.", "Only a few kinds of bond are examined in naming a mode's motion, so it may also stretch others.", "The lines are at their harmonic, transverse frequencies. Stability away from Γ wasn't calculated. Intensities are areas, averaged over directions and for a mole of the formula as it's written. A relative one has the largest as 100, and is null where symmetry forbids the line. Brackets give the direction of the field that is absorbed. Only the main shares of the kinetic energy are given.", "Harmonic stretches of bonds to H lie several per cent above the real ones.", "The remaining notes are on the crystal's structure and ground state.", "In our tests on oxides of divalent Mn or Ni, the gap in r²SCAN with a U was mostly too narrow, by up to 1.8 eV.", "r²SCAN+U can choose the wrong magnetic order, or give one to a crystal that really has none."], "caution": "The crystal's structure or ground state is in some doubt; see the notes after the results.", "values": {"infrared_active_lines": 75, "strongest_line_cm-1": 3472, "its_intensity_km_per_mol": 2604, "total_intensity_km_per_mol": 19306, "highest_polar_longitudinal_frequency_cm-1": 3528, "lines": [{"frequency_cm-1": 59, "symmetry": "Bu (⊥ b)", "relative_intensity": 0, "raman_active": false, "kinetic_energy": "O 64%, Mn 18%"}, {"frequency_cm-1": 75, "symmetry": "Au (∥ b)", "relative_intensity": 0, "raman_active": false, "kinetic_energy": "O 48%, Mn 27%, S 16%"}, {"frequency_cm-1": 78, "symmetry": "Ag", "relative_intensity": null, "raman_active": true, "kinetic_energy": "O 72%, S 22%", "motion": "shifts SO₄ groups"}, {"frequency_cm-1": 80, "symmetry": "Ag", "relative_intensity": null, "raman_active": true, "kinetic_energy": "O 76%"}, {"frequency_cm-1": 80, "symmetry": "Bg", "relative_intensity": null, "raman_active": true, "kinetic_energy": "O 69%, S 18%", "motion": "shifts SO₄ groups"}, {"frequency_cm-1": 80, "symmetry": "Au (∥ b)", "relative_intensity": 0, "raman_active": false, "kinetic_energy": "O 70%, Mn 22%"}, {"frequency_cm-1": 82, "symmetry": "Bg", "relative_intensity": null, "raman_active": true, "kinetic_energy": "O 84%"}, {"frequency_cm-1": 95, "symmetry": "Bg", "relative_intensity": null, "raman_active": true, "kinetic_energy": "O 67%, Na 19%"}, {"frequency_cm-1": 95, "symmetry": "Bu (⊥ b)", "relative_intensity": 0, "raman_active": false, "kinetic_energy": "O 79%"}, {"frequency_cm-1": 103, "symmetry": "Au (∥ b)", "relative_intensity": 0, "raman_active": false, "kinetic_energy": "O 43%, Mn 23%, Na 17%"}, {"frequency_cm-1": 105, "symmetry": "Ag", "relative_intensity": null, "raman_active": true, "kinetic_energy": "O 64%, S 23%", "motion": "shifts SO₄ groups"}, {"frequency_cm-1": 109, "symmetry": "Bu (⊥ b)", "relative_intensity": 3, "raman_active": false, "kinetic_energy": "O 55%, Mn 23%, Na 17%"}, {"frequency_cm-1": 113, "symmetry": "Ag", "relative_intensity": null, "raman_active": true, "kinetic_energy": "O 77%"}, {"frequency_cm-1": 122, "symmetry": "Bg", "relative_intensity": null, "raman_active": true, "kinetic_energy": "O 62%, Na 29%"}, {"frequency_cm-1": 123, "symmetry": "Au (∥ b)", "relative_intensity": 0, "raman_active": false, "kinetic_energy": "O 61%, Mn 20%"}, {"frequency_cm-1": 124, "symmetry": "Bu (⊥ b)", "relative_intensity": 0, "raman_active": false, "kinetic_energy": "Mn 40%, O 33%, Na 25%"}, {"frequency_cm-1": 126, "symmetry": "Bu (⊥ b)", "relative_intensity": 2, "raman_active": false, "kinetic_energy": "O 45%, Mn 43%"}, {"frequency_cm-1": 127, "symmetry": "Au (∥ b)", "relative_intensity": 0, "raman_active": false, "kinetic_energy": "O 70%, Na 17%", "motion": "turns SO₄ groups"}, {"frequency_cm-1": 127, "symmetry": "Au (∥ b)", "relative_intensity": 2, "raman_active": false, "kinetic_energy": "O 41%, Mn 26%, Na 25%"}, {"frequency_cm-1": 132, "symmetry": "Bg", "relative_intensity": null, "raman_active": true, "kinetic_energy": "O 75%"}, {"frequency_cm-1": 134, "symmetry": "Au (∥ b)", "relative_intensity": 1, "raman_active": false, "kinetic_energy": "O 37%, Na 30%, Mn 28%"}, {"frequency_cm-1": 139, "symmetry": "Ag", "relative_intensity": null, "raman_active": true, "kinetic_energy": "Na 63%, O 34%"}, {"frequency_cm-1": 143, "symmetry": "Ag", "relative_intensity": null, "raman_active": true, "kinetic_energy": "O 49%, Na 47%"}, {"frequency_cm-1": 147, "symmetry": "Bu (⊥ b)", "relative_intensity": 0, "raman_active": false, "kinetic_energy": "O 65%, Na 23%"}, {"frequency_cm-1": 154, "symmetry": "Bg", "relative_intensity": null, "raman_active": true, "kinetic_energy": "O 52%, Na 32%"}, {"frequency_cm-1": 156, "symmetry": "Ag", "relative_intensity": null, "raman_active": true, "kinetic_energy": "O 68%, Na 25%"}, {"frequency_cm-1": 162, "symmetry": "Au (∥ b)", "relative_intensity": 4, "raman_active": false, "kinetic_energy": "Na 58%, O 30%"}, {"frequency_cm-1": 165, "symmetry": "Bu (⊥ b)", "relative_intensity": 6, "raman_active": false, "kinetic_energy": "O 42%, Na 30%, Mn 18%"}, {"frequency_cm-1": 166, "symmetry": "Bg", "relative_intensity": null, "raman_active": true, "kinetic_energy": "Na 61%, O 34%"}, {"frequency_cm-1": 169, "symmetry": "Au (∥ b)", "relative_intensity": 0, "raman_active": false, "kinetic_energy": "O 56%, Na 21%, Mn 18%"}, {"frequency_cm-1": 173, "symmetry": "Ag", "relative_intensity": null, "raman_active": true, "kinetic_energy": "Na 51%, O 43%"}, {"frequency_cm-1": 174, "symmetry": "Bu (⊥ b)", "relative_intensity": 3, "raman_active": false, "kinetic_energy": "Na 54%, O 29%"}, {"frequency_cm-1": 183, "symmetry": "Bg", "relative_intensity": null, "raman_active": true, "kinetic_energy": "Na 48%, O 41%"}, {"frequency_cm-1": 187, "symmetry": "Au (∥ b)", "relative_intensity": 0, "raman_active": false, "kinetic_energy": "O 71%, Na 19%", "motion": "shifts H₂O groups"}, {"frequency_cm-1": 188, "symmetry": "Bu (⊥ b)", "relative_intensity": 0, "raman_active": false, "kinetic_energy": "O 51%, Na 34%"}, {"frequency_cm-1": 194, "symmetry": "Bg", "relative_intensity": null, "raman_active": true, "kinetic_energy": "O 59%, Na 33%"}, {"frequency_cm-1": 197, "symmetry": "Ag", "relative_intensity": null, "raman_active": true, "kinetic_energy": "O 72%, Na 15%", "motion": "shifts H₂O groups"}, {"frequency_cm-1": 200, "symmetry": "Ag", "relative_intensity": null, "raman_active": true, "kinetic_energy": "O 77%"}, {"frequency_cm-1": 207, "symmetry": "Bu (⊥ b)", "relative_intensity": 4, "raman_active": false, "kinetic_energy": "O 58%, Na 21%", "motion": "shifts H₂O groups"}, {"frequency_cm-1": 208, "symmetry": "Au (∥ b)", "relative_intensity": 0, "raman_active": false, "kinetic_energy": "O 56%, Na 21%"}, {"frequency_cm-1": 212, "symmetry": "Bg", "relative_intensity": null, "raman_active": true, "kinetic_energy": "O 84%", "motion": "shifts H₂O groups"}, {"frequency_cm-1": 215, "symmetry": "Au (∥ b)", "relative_intensity": 2, "raman_active": false, "kinetic_energy": "O 72%, Na 16%", "motion": "shifts H₂O groups"}, {"frequency_cm-1": 217, "symmetry": "Bg", "relative_intensity": null, "raman_active": true, "kinetic_energy": "O 81%"}, {"frequency_cm-1": 219, "symmetry": "Bu (⊥ b)", "relative_intensity": 2, "raman_active": false, "kinetic_energy": "O 72%"}, {"frequency_cm-1": 224, "symmetry": "Au (∥ b)", "relative_intensity": 0, "raman_active": false, "kinetic_energy": "O 69%"}, {"frequency_cm-1": 227, "symmetry": "Ag", "relative_intensity": null, "raman_active": true, "kinetic_energy": "O 79%", "motion": "shifts H₂O groups"}, {"frequency_cm-1": 231, "symmetry": "Bu (⊥ b)", "relative_intensity": 3, "raman_active": false, "kinetic_energy": "O 73%", "motion": "shifts H₂O groups"}, {"frequency_cm-1": 236, "symmetry": "Ag", "relative_intensity": null, "raman_active": true, "kinetic_energy": "O 83%", "motion": "shifts H₂O groups"}, {"frequency_cm-1": 248, "symmetry": "Bg", "relative_intensity": null, "raman_active": true, "kinetic_energy": "O 86%", "motion": "shifts H₂O groups"}, {"frequency_cm-1": 258, "symmetry": "Au (∥ b)", "relative_intensity": 6, "raman_active": false, "kinetic_energy": "O 66%, Mn 24%"}, {"frequency_cm-1": 259, "symmetry": "Bu (⊥ b)", "relative_intensity": 0, "raman_active": false, "kinetic_energy": "O 71%, Mn 18%"}, {"frequency_cm-1": 269, "symmetry": "Au (∥ b)", "relative_intensity": 0, "raman_active": false, "kinetic_energy": "O 58%, Na 35%", "motion": "shifts H₂O groups"}, {"frequency_cm-1": 275, "symmetry": "Bg", "relative_intensity": null, "raman_active": true, "kinetic_energy": "O 66%, Na 28%", "motion": "shifts H₂O groups"}, {"frequency_cm-1": 275, "symmetry": "Bu (⊥ b)", "relative_intensity": 3, "raman_active": false, "kinetic_energy": "O 60%, Na 30%", "motion": "shifts H₂O groups"}, {"frequency_cm-1": 276, "symmetry": "Ag", "relative_intensity": null, "raman_active": true, "kinetic_energy": "O 60%, Na 35%", "motion": "shifts H₂O groups"}, {"frequency_cm-1": 293, "symmetry": "Ag", "relative_intensity": null, "raman_active": true, "kinetic_energy": "O 90%", "motion": "shifts H₂O groups"}, {"frequency_cm-1": 300, "symmetry": "Bg", "relative_intensity": null, "raman_active": true, "kinetic_energy": "O 82%", "motion": "shifts H₂O groups"}, {"frequency_cm-1": 337, "symmetry": "Au (∥ b)", "relative_intensity": 1, "raman_active": false, "kinetic_energy": "O 68%, Mn 24%", "motion": "shifts H₂O groups"}, {"frequency_cm-1": 339, "symmetry": "Bu (⊥ b)", "relative_intensity": 0, "raman_active": false, "kinetic_energy": "O 68%, Mn 24%", "motion": "shifts H₂O groups"}, {"frequency_cm-1": 351, "symmetry": "Ag", "relative_intensity": null, "raman_active": true, "kinetic_energy": "O 92%", "motion": "shifts H₂O groups"}, {"frequency_cm-1": 353, "symmetry": "Bg", "relative_intensity": null, "raman_active": true, "kinetic_energy": "O 92%", "motion": "shifts H₂O groups"}, {"frequency_cm-1": 377, "symmetry": "Au (∥ b)", "relative_intensity": 0, "raman_active": false, "kinetic_energy": "O 70%, Mn 24%", "motion": "shifts H₂O groups"}, {"frequency_cm-1": 384, "symmetry": "Bu (⊥ b)", "relative_intensity": 3, "raman_active": false, "kinetic_energy": "O 71%, Mn 22%", "motion": "shifts H₂O groups"}, {"frequency_cm-1": 437, "symmetry": "Au (∥ b)", "relative_intensity": 0, "raman_active": false, "kinetic_energy": "O 97%", "motion": "bends SO₄ groups"}, {"frequency_cm-1": 439, "symmetry": "Bg", "relative_intensity": null, "raman_active": true, "kinetic_energy": "O 98%", "motion": "bends SO₄ groups"}, {"frequency_cm-1": 440, "symmetry": "Bu (⊥ b)", "relative_intensity": 0, "raman_active": false, "kinetic_energy": "O 99%", "motion": "bends SO₄ groups"}, {"frequency_cm-1": 443, "symmetry": "Ag", "relative_intensity": null, "raman_active": true, "kinetic_energy": "O 99%", "motion": "bends SO₄ groups"}, {"frequency_cm-1": 460, "symmetry": "Bg", "relative_intensity": null, "raman_active": true, "kinetic_energy": "O 94%", "motion": "bends SO₄ groups"}, {"frequency_cm-1": 462, "symmetry": "Bu (⊥ b)", "relative_intensity": 1, "raman_active": false, "kinetic_energy": "O 96%", "motion": "bends SO₄ groups"}, {"frequency_cm-1": 467, "symmetry": "Ag", "relative_intensity": null, "raman_active": true, "kinetic_energy": "O 96%", "motion": "bends SO₄ groups"}, {"frequency_cm-1": 470, "symmetry": "Au (∥ b)", "relative_intensity": 2, "raman_active": false, "kinetic_energy": "O 92%", "motion": "bends SO₄ groups"}, {"frequency_cm-1": 546, "symmetry": "Bu (⊥ b)", "relative_intensity": 9, "raman_active": false, "kinetic_energy": "H 65%, O 26%", "motion": "turns H₂O groups"}, {"frequency_cm-1": 555, "symmetry": "Ag", "relative_intensity": null, "raman_active": true, "kinetic_energy": "H 68%, O 23%", "motion": "turns H₂O groups"}, {"frequency_cm-1": 563, "symmetry": "Au (∥ b)", "relative_intensity": 2, "raman_active": false, "kinetic_energy": "H 79%, O 19%", "motion": "turns H₂O groups"}, {"frequency_cm-1": 564, "symmetry": "Bg", "relative_intensity": null, "raman_active": true, "kinetic_energy": "H 83%, O 16%", "motion": "turns H₂O groups"}, {"frequency_cm-1": 584, "symmetry": "Bg", "relative_intensity": null, "raman_active": true, "kinetic_energy": "O 62%, H 20%, S 18%", "motion": "bends SO₄ groups"}, {"frequency_cm-1": 597, "symmetry": "Bu (⊥ b)", "relative_intensity": 6, "raman_active": false, "kinetic_energy": "O 75%, S 22%", "motion": "bends SO₄ groups"}, {"frequency_cm-1": 598, "symmetry": "Au (∥ b)", "relative_intensity": 2, "raman_active": false, "kinetic_energy": "O 73%, S 20%", "motion": "bends SO₄ groups"}, {"frequency_cm-1": 602, "symmetry": "Ag", "relative_intensity": null, "raman_active": true, "kinetic_energy": "O 77%, S 20%", "motion": "bends SO₄ groups"}, {"frequency_cm-1": 607, "symmetry": "Au (∥ b)", "relative_intensity": 0, "raman_active": false, "kinetic_energy": "O 69%, S 18%", "motion": "bends SO₄ groups"}, {"frequency_cm-1": 607, "symmetry": "Bg", "relative_intensity": null, "raman_active": true, "kinetic_energy": "O 74%, S 20%", "motion": "bends SO₄ groups"}, {"frequency_cm-1": 608, "symmetry": "Ag", "relative_intensity": null, "raman_active": true, "kinetic_energy": "O 72%, S 23%", "motion": "bends SO₄ groups"}, {"frequency_cm-1": 611, "symmetry": "Bu (⊥ b)", "relative_intensity": 0, "raman_active": false, "kinetic_energy": "H 45%, O 45%"}, {"frequency_cm-1": 613, "symmetry": "Ag", "relative_intensity": null, "raman_active": true, "kinetic_energy": "H 49%, O 44%"}, {"frequency_cm-1": 619, "symmetry": "Au (∥ b)", "relative_intensity": 1, "raman_active": false, "kinetic_energy": "O 67%, S 19%", "motion": "bends SO₄ groups"}, {"frequency_cm-1": 619, "symmetry": "Bu (⊥ b)", "relative_intensity": 6, "raman_active": false, "kinetic_energy": "O 64%, S 19%, H 16%", "motion": "bends SO₄ groups"}, {"frequency_cm-1": 621, "symmetry": "Bg", "relative_intensity": null, "raman_active": true, "kinetic_energy": "O 71%, S 19%", "motion": "bends SO₄ groups"}, {"frequency_cm-1": 639, "symmetry": "Au (∥ b)", "relative_intensity": 11, "raman_active": false, "kinetic_energy": "H 76%, O 19%", "motion": "turns H₂O groups"}, {"frequency_cm-1": 649, "symmetry": "Ag", "relative_intensity": null, "raman_active": true, "kinetic_energy": "H 65%, O 28%", "motion": "turns H₂O groups"}, {"frequency_cm-1": 679, "symmetry": "Bu (⊥ b)", "relative_intensity": 1, "raman_active": false, "kinetic_energy": "H 61%, O 32%", "motion": "turns H₂O groups"}, {"frequency_cm-1": 690, "symmetry": "Bg", "relative_intensity": null, "raman_active": true, "kinetic_energy": "H 68%, O 27%", "motion": "turns H₂O groups"}, {"frequency_cm-1": 700, "symmetry": "Bg", "relative_intensity": null, "raman_active": true, "kinetic_energy": "H 94%", "motion": "turns H₂O groups"}, {"frequency_cm-1": 705, "symmetry": "Ag", "relative_intensity": null, "raman_active": true, "kinetic_energy": "H 92%", "motion": "turns H₂O groups"}, {"frequency_cm-1": 713, "symmetry": "Au (∥ b)", "relative_intensity": 2, "raman_active": false, "kinetic_energy": "H 94%", "motion": "turns H₂O groups"}, {"frequency_cm-1": 716, "symmetry": "Bu (⊥ b)", "relative_intensity": 24, "raman_active": false, "kinetic_energy": "H 93%", "motion": "turns H₂O groups"}, {"frequency_cm-1": 739, "symmetry": "Ag", "relative_intensity": null, "raman_active": true, "kinetic_energy": "H 93%", "motion": "turns H₂O groups"}, {"frequency_cm-1": 763, "symmetry": "Bu (⊥ b)", "relative_intensity": 6, "raman_active": false, "kinetic_energy": "H 93%", "motion": "turns H₂O groups"}, {"frequency_cm-1": 787, "symmetry": "Au (∥ b)", "relative_intensity": 23, "raman_active": false, "kinetic_energy": "H 89%", "motion": "turns H₂O groups"}, {"frequency_cm-1": 788, "symmetry": "Bg", "relative_intensity": null, "raman_active": true, "kinetic_energy": "H 88%", "motion": "turns H₂O groups"}, {"frequency_cm-1": 861, "symmetry": "Bu (⊥ b)", "relative_intensity": 7, "raman_active": false, "kinetic_energy": "H 91%", "motion": "turns H₂O groups"}, {"frequency_cm-1": 865, "symmetry": "Au (∥ b)", "relative_intensity": 2, "raman_active": false, "kinetic_energy": "H 89%", "motion": "turns H₂O groups"}, {"frequency_cm-1": 868, "symmetry": "Bg", "relative_intensity": null, "raman_active": true, "kinetic_energy": "H 88%", "motion": "turns H₂O groups"}, {"frequency_cm-1": 880, "symmetry": "Ag", "relative_intensity": null, "raman_active": true, "kinetic_energy": "H 85%", "motion": "turns H₂O groups"}, {"frequency_cm-1": 920, "symmetry": "Ag", "relative_intensity": null, "raman_active": true, "kinetic_energy": "H 94%", "motion": "turns H₂O groups"}, {"frequency_cm-1": 924, "symmetry": "Bg", "relative_intensity": null, "raman_active": true, "kinetic_energy": "H 90%", "motion": "turns H₂O groups"}, {"frequency_cm-1": 927, "symmetry": "Bu (⊥ b)", "relative_intensity": 5, "raman_active": false, "kinetic_energy": "H 93%", "motion": "turns H₂O groups"}, {"frequency_cm-1": 927, "symmetry": "Au (∥ b)", "relative_intensity": 0, "raman_active": false, "kinetic_energy": "H 88%", "motion": "turns H₂O groups"}, {"frequency_cm-1": 975, "symmetry": "Ag", "relative_intensity": null, "raman_active": true, "kinetic_energy": "O 95%", "motion": "stretches S–O symmetrically"}, {"frequency_cm-1": 977, "symmetry": "Bu (⊥ b)", "relative_intensity": 4, "raman_active": false, "kinetic_energy": "O 94%", "motion": "stretches S–O symmetrically"}, {"frequency_cm-1": 978, "symmetry": "Au (∥ b)", "relative_intensity": 0, "raman_active": false, "kinetic_energy": "O 92%", "motion": "stretches S–O symmetrically"}, {"frequency_cm-1": 981, "symmetry": "Bg", "relative_intensity": null, "raman_active": true, "kinetic_energy": "O 92%", "motion": "stretches S–O symmetrically"}, {"frequency_cm-1": 1053, "symmetry": "Ag", "relative_intensity": null, "raman_active": true, "kinetic_energy": "O 53%, S 43%", "motion": "stretches S–O antisymmetrically"}, {"frequency_cm-1": 1058, "symmetry": "Bu (⊥ b)", "relative_intensity": 56, "raman_active": false, "kinetic_energy": "O 53%, S 44%", "motion": "stretches S–O antisymmetrically"}, {"frequency_cm-1": 1063, "symmetry": "Au (∥ b)", "relative_intensity": 2, "raman_active": false, "kinetic_energy": "O 53%, S 42%", "motion": "stretches S–O antisymmetrically"}, {"frequency_cm-1": 1071, "symmetry": "Bg", "relative_intensity": null, "raman_active": true, "kinetic_energy": "O 54%, S 43%", "motion": "stretches S–O antisymmetrically"}, {"frequency_cm-1": 1096, "symmetry": "Bu (⊥ b)", "relative_intensity": 43, "raman_active": false, "kinetic_energy": "O 56%, S 43%", "motion": "stretches S–O antisymmetrically"}, {"frequency_cm-1": 1102, "symmetry": "Ag", "relative_intensity": null, "raman_active": true, "kinetic_energy": "O 56%, S 41%", "motion": "stretches S–O antisymmetrically"}, {"frequency_cm-1": 1106, "symmetry": "Au (∥ b)", "relative_intensity": 22, "raman_active": false, "kinetic_energy": "O 55%, S 43%", "motion": "stretches S–O antisymmetrically"}, {"frequency_cm-1": 1159, "symmetry": "Bg", "relative_intensity": null, "raman_active": true, "kinetic_energy": "O 54%, S 42%", "motion": "stretches S–O antisymmetrically"}, {"frequency_cm-1": 1164, "symmetry": "Au (∥ b)", "relative_intensity": 31, "raman_active": false, "kinetic_energy": "O 55%, S 44%", "motion": "stretches S–O antisymmetrically"}, {"frequency_cm-1": 1166, "symmetry": "Bu (⊥ b)", "relative_intensity": 21, "raman_active": false, "kinetic_energy": "O 55%, S 44%", "motion": "stretches S–O antisymmetrically"}, {"frequency_cm-1": 1194, "symmetry": "Ag", "relative_intensity": null, "raman_active": true, "kinetic_energy": "O 54%, S 43%", "motion": "stretches S–O antisymmetrically"}, {"frequency_cm-1": 1199, "symmetry": "Bg", "relative_intensity": null, "raman_active": true, "kinetic_energy": "O 54%, S 43%", "motion": "stretches S–O antisymmetrically"}, {"frequency_cm-1": 1618, "symmetry": "Bu (⊥ b)", "relative_intensity": 1, "raman_active": false, "kinetic_energy": "H 94%", "motion": "bends H₂O groups"}, {"frequency_cm-1": 1618, "symmetry": "Au (∥ b)", "relative_intensity": 0, "raman_active": false, "kinetic_energy": "H 94%", "motion": "bends H₂O groups"}, {"frequency_cm-1": 1621, "symmetry": "Ag", "relative_intensity": null, "raman_active": true, "kinetic_energy": "H 94%", "motion": "bends H₂O groups"}, {"frequency_cm-1": 1625, "symmetry": "Bg", "relative_intensity": null, "raman_active": true, "kinetic_energy": "H 94%", "motion": "bends H₂O groups"}, {"frequency_cm-1": 1679, "symmetry": "Ag", "relative_intensity": null, "raman_active": true, "kinetic_energy": "H 93%", "motion": "bends H₂O groups"}, {"frequency_cm-1": 1681, "symmetry": "Bg", "relative_intensity": null, "raman_active": true, "kinetic_energy": "H 93%", "motion": "bends H₂O groups"}, {"frequency_cm-1": 1683, "symmetry": "Au (∥ b)", "relative_intensity": 0, "raman_active": false, "kinetic_energy": "H 93%", "motion": "bends H₂O groups"}, {"frequency_cm-1": 1684, "symmetry": "Bu (⊥ b)", "relative_intensity": 13, "raman_active": false, "kinetic_energy": "H 93%", "motion": "bends H₂O groups"}, {"frequency_cm-1": 3329, "symmetry": "Ag", "relative_intensity": null, "raman_active": true, "kinetic_energy": "H 94%", "motion": "stretches O–H"}, {"frequency_cm-1": 3329, "symmetry": "Au (∥ b)", "relative_intensity": 51, "raman_active": false, "kinetic_energy": "H 94%", "motion": "stretches O–H"}, {"frequency_cm-1": 3339, "symmetry": "Bu (⊥ b)", "relative_intensity": 68, "raman_active": false, "kinetic_energy": "H 95%", "motion": "stretches O–H"}, {"frequency_cm-1": 3342, "symmetry": "Bg", "relative_intensity": null, "raman_active": true, "kinetic_energy": "H 95%", "motion": "stretches O–H"}, {"frequency_cm-1": 3366, "symmetry": "Ag", "relative_intensity": null, "raman_active": true, "kinetic_energy": "H 94%", "motion": "stretches O–H"}, {"frequency_cm-1": 3367, "symmetry": "Au (∥ b)", "relative_intensity": 78, "raman_active": false, "kinetic_energy": "H 93%", "motion": "stretches O–H"}, {"frequency_cm-1": 3376, "symmetry": "Bg", "relative_intensity": null, "raman_active": true, "kinetic_energy": "H 93%", "motion": "stretches O–H"}, {"frequency_cm-1": 3382, "symmetry": "Bu (⊥ b)", "relative_intensity": 9, "raman_active": false, "kinetic_energy": "H 93%", "motion": "stretches O–H antisymmetrically"}, {"frequency_cm-1": 3467, "symmetry": "Au (∥ b)", "relative_intensity": 6, "raman_active": false, "kinetic_energy": "H 96%", "motion": "stretches O–H"}, {"frequency_cm-1": 3471, "symmetry": "Ag", "relative_intensity": null, "raman_active": true, "kinetic_energy": "H 94%", "motion": "stretches O–H"}, {"frequency_cm-1": 3472, "symmetry": "Bu (⊥ b)", "relative_intensity": 100, "raman_active": false, "kinetic_energy": "H 94%", "motion": "stretches O–H"}, {"frequency_cm-1": 3482, "symmetry": "Bg", "relative_intensity": null, "raman_active": true, "kinetic_energy": "H 96%", "motion": "stretches O–H symmetrically"}, {"frequency_cm-1": 3501, "symmetry": "Bu (⊥ b)", "relative_intensity": 63, "raman_active": false, "kinetic_energy": "H 94%", "motion": "stretches O–H"}, {"frequency_cm-1": 3502, "symmetry": "Ag", "relative_intensity": null, "raman_active": true, "kinetic_energy": "H 94%", "motion": "stretches O–H"}, {"frequency_cm-1": 3523, "symmetry": "Au (∥ b)", "relative_intensity": 10, "raman_active": false, "kinetic_energy": "H 93%", "motion": "stretches O–H antisymmetrically"}, {"frequency_cm-1": 3524, "symmetry": "Bg", "relative_intensity": null, "raman_active": true, "kinetic_energy": "H 93%", "motion": "stretches O–H antisymmetrically"}]}, "structure": {"cell": {"a": 5.479, "b": 8.338, "c": 11.187, "beta": 99.38}, "sites": [["Na", "4e", 0.1213, 0.0752, 0.3652], ["Mn", "2a", 0, 0, 0], ["H", "4e", 0.2439, 0.7173, 0.0142], ["H", "4e", 0.2212, 0.6426, 0.3363], ["H", "4e", 0.2375, 0.0448, 0.8112], ["H", "4e", 0.3366, 0.7066, 0.6386], ["S", "4e", 0.3806, 0.2089, 0.6364], ["O", "4e", 0.1261, 0.5421, 0.3281], ["O", "4e", 0.1862, 0.7216, 0.5789], ["O", "4e", 0.2148, 0.0833, 0.5785], ["O", "4e", 0.3259, 0.1353, 0.0743], ["O", "4e", 0.3556, 0.2242, 0.767], ["O", "4e", 0.3559, 0.6682, 0.8691]], "relaxed_in": "r²SCAN+U (U = 1.7 eV on Mn)", "starting_structure": "a measured one from the Crystallography Open Database"}, "ground_state": {"method": "r²SCAN+U", "program": "dft", "energy_above_hull_meV_per_atom": 0, "magnetic_order": "ferromagnetic", "kind_of_order_is_decided_in_this_method": false}, "notes_on_the_results": {"notes": ["The Born charges, as means over directions and each element's atoms, are 1.13 for Na, 2.32 for Mn, 0.60 for H, 3.36 for S and −1.34 for O. A line's dipole needn't follow from the mean Born charges, since their principal values run from 0.26 to 1.31 for H and from −2.49 to −0.79 for O.", "The remaining notes are on the crystal's structure and ground state.", "The magnetic order is undecided, since the lowest states are too close to rank with confidence.", "The gap depends on the order: in r²SCAN+U and on the same k-points, another state, with opposed spins and no net moment, has a gap that is 0.11 eV wider."]}, "run_times": {"this_property": ["r²SCAN+U finite-difference Γ-point phonons with their ground state (50 atoms, 24 k-points, spin-polarised): 30 min on 16 vCPUs (Intel Xeon).", "r²SCAN+U single point with Berry-phase polarisation, 76 runs (50 atoms, 30 k-points, spin-polarised): 14 s to 1.9 min each on 16 vCPUs (Intel Xeon), summing to 64 min.", "HSE06 single point (50 atoms, 6 k-points, spin-polarised): 55 s on 16 vCPUs (Intel Xeon).", "HSE06 DFPT permittivity and Born charges with their ground state (50 atoms, 6 k-points, further k-points of its own for the field's response, spin-polarised): 8.5 min on 32 vCPUs (Intel Xeon).", "Together these used 30 vCPU-hours."]}}